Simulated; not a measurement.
{"formula": "HfZrRuIr", "space_group": "F-43m", "property": "Mössbauer parameters", "of": {"nucleus": "99Ru"}, "method": {"name": "r²SCAN", "program": "dft", "known_error": "In our tests its isomer shifts missed 11 measured ones by 0.06 mm/s on average, of a range of 1.9."}, "notes": ["The parameters are for atoms at rest. Velocities are for the γ ray of 89.4 keV.", "The hyperfine field rests on the calculated magnetic order, leaves out its orbital and dipolar parts, which can be as large, and isn't given as a value. In our tests on two oxides, with parallel spins, it was 0.9 and 2.9 times the measured one.", "The isomer shift is against Ru metal, from the density at the nucleus by a straight line that is fitted to the measured shifts of 11 sites. Four of those are complex ions, which we calculated in salts of our own choice.", "The values leave out spin–orbit coupling.", "The remaining notes are on the crystal's structure and ground state.", "The magnetic orders were compared without spin–orbit coupling, which is strong on Ru, and can change which is lowest.", "r²SCAN can give a metal moments that are too large, or that the real one lacks, and can choose the wrong order."], "values": {"sites": {"Ru": {"isomer_shift_mm_per_s": -0.14, "quadrupole_coupling_mm_per_s": 0, "contact_hyperfine_field_T": null}}}, "structure": {"cell": {"a": 6.528}, "sites": [["Hf", "4a", 0, 0, 0], ["Zr", "4b", 0.5, 0.5, 0.5], ["Ru", "4c", 0.25, 0.25, 0.25], ["Ir", "4d", 0.75, 0.75, 0.75]], "relaxed_in": "r²SCAN", "starting_structure": "a calculated one from the Alexandria database"}, "ground_state": {"method": "r²SCAN", "program": "dft", "energy_above_hull_meV_per_atom": 80, "magnetic_order": "ferromagnetic"}, "notes_on_the_results": {"notes": ["At Ru the calculation gives a contact hyperfine field of +13.9 T, counted as positive along the crystal's net spin moment.", "By Löwdin's projections, Ru's d orbitals hold 7.46 electrons. These counts move charge from anions to cations, so they compare only between sites with like neighbours, and to about 0.03 electron."]}, "run_times": {"this_property": ["r²SCAN single point with electric field gradients (4 atoms, 24×24×24 k-mesh, spin-polarised): 72 s on 16 vCPUs (AMD EPYC).", "r²SCAN single point with electric field gradients (4 atoms, 18×18×18 k-mesh, spin-polarised): 1.8 min on 4 vCPUs (AMD EPYC).", "r²SCAN single point (4 atoms, 3,456 k-points, spin-polarised): 80 s on 4 vCPUs (AMD EPYC).", "Together these used 32 vCPU-minutes."]}}